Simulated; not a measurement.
{"subject": "Diffusion of one Ru adatom on one layer of pseudomorphic Ag on Pt(111)", "series": ["Adatoms on one layer of pseudomorphic Ag on Pt(111), in which the adatom changes", "Ru adatoms on Pt(111), with a pseudomorphic cap beneath them, in which the cap changes"], "substrate": "The cell has Ag₁₆Pt₄₈ and one adatom, in 11.08 × 11.08 Å at 60°, and is 22.3 Å high. It was cut from the fcc crystal (a = 3.918 Å in PBEsol), with close-packed rows along x, and its lowest 32 atoms are held. The added element's arrangement is a chosen model, begun on the sites that continue the metal's own stacking, and wasn't compared with others, such as mixed, clustered or misfitted ones. The clean slab was relaxed in each semilocal method, also from one random shake, which found nothing lower by over 0.02 eV. No other reconstruction was tried, whatever the real face does.", "method": {"PBEsol": "Plane-wave PAW in the DFT code, with a cutoff of 420 eV (the middle of a smooth one), 3 × 3 k-points centred on Γ, Gaussian smearing of 0.15 eV extrapolated to zero, and a dipole correction. Spin is collinear, with a free moment. Each site and saddle is converged to 0.03 eV/Å on DFT's own forces, and each saddle's DFT curvature along its path is negative or nearly zero, unless a doubt says otherwise. Forces had an SCF tolerance of 1e-6 eV an atom, which is looser than the default. Each energy had the default, and the program's search for lower electronic states. In a magnetic slab that search keeps the order of the slab's moments.", "r²SCAN+rVV10": "Converged in the same way at its own lattice constant (+0.2%), with a cutoff of 570 eV. Its points began at PBEsol's, and it had no search of its own for other sites or paths.", "RPBE": "Converged in the same way at its own lattice constant (+1.9%), with a cutoff of 420 eV. Its points began at PBEsol's, and it had no search of its own for other sites or paths.", "search": "The learned potential PET-MAD-S v1.6.0, corrected to this case's 12 PBEsol points, proposed the structures. From 6 unlike places it found 2 sites and traced 2 paths between sites, and 4 exchanges with one surface atom, of which DFT followed the lowest if it came within about 0.6 eV of the hops. Every energy here is DFT's, but which sites a saddle joins, and the stability of each point in other directions, rest on that corrected potential. An exchange that DFT didn't follow can still end far below the adatom's lowest site.", "left_out": "The energies have no zero-point or thermal part, and no spin–orbit coupling. The cell is neutral, and the surface has no defects but those named."}, "known_errors": ["No measurement on a strained, capped, alloyed or partly covered metal was compared. Against 87 measured barriers on flat faces, mostly of metals, r²SCAN+rVV10's median error is 26% (0.08 eV), more often too high than too low, which misses our mark of 20%. Between cases that share an adatom or a substrate and differ by over 0.1 eV, it has the right order in 169 of 186 pairs, with a mean error of 47% of the mean difference. The measurements have errors too, and those of different laboratories sometimes differ severalfold. On the 67 that all three have, the median errors are 25% in r²SCAN+rVV10, 26% in PBEsol and 19% in RPBE.", "Against 26 measured adsorption energies of metal atoms, nearly all on metals, r²SCAN+rVV10's median error is 26% (0.53 eV; always guessing the measured median gives 15%), and it binds too strongly in 21. That misses our mark of 10%.", "A harder search from other starts, begun on another potential, was made for 24 random cases of this sort. It changed none of 31 barriers by over 0.03 eV, and 2 more had a value in only one of the searches. Rearranged structures are only met by chance, and it met one over 0.1 eV below the usual search's lowest in 1 of those cases. In one its lowest site was 1.6 eV (20%) higher.", "In 15 random cases on flat metals, two more layers with a finer k-mesh and more vacuum changed barriers by a mean of 0.01 eV (2% of their mean size) and at most 0.03 eV, and adsorption energies by a mean of 0.04 eV (1% or less of their mean size) and at most 0.14 eV. In 1 case the larger cell gave no barrier. In one more the two cells' lowest sites were unlike structures, 2.8 eV apart.", "In 11 random cases on flat metals, a wider cell changed barriers by a mean of 0.01 eV (3% of their mean size) and at most 0.07 eV, and adsorption energies by a mean of 0.04 eV (1% of their mean size) and at most 0.11 eV. In one more the two cells' lowest sites were unlike structures, 1.1 eV apart."], "meanings": "An adsorption energy is from the clean slab and the free atom, and is negative where the atom binds. A barrier for hopping is the highest saddle on the lowest route that was found from the adatom's lowest site to a copy of it, less that site's energy. A structure counts as rearranged, and not as a site, if an atom of the slab has left its place, or if the adatom lies over 2 Å below where it would touch the slab from above (by covalent radii).", "doubts": ["Some of these results are doubtful; see the notes after them."], "energies_eV": {"barrier for hopping, in the easiest direction": {"PBEsol": 0.06, "r²SCAN+rVV10": 0.052, "RPBE": 0.029}, "adsorption energy": {"PBEsol": -3.231, "r²SCAN+rVV10": -2.92, "RPBE": -2.122}}, "agreement_between_methods": ["The barrier for hopping spans 0.031 eV among these 3 methods, or 66% of their mean size.", "The adsorption energy spans 1.109 eV among these 3 methods, or 40% of their mean size.", "They agree on the sign of each energy that more than one of them gives."], "rates_per_second": {"about": "At 25, 100, 250 and 400 °C, for crossing one copy of that saddle from the site that its barrier counts from, by transition-state theory with no tunnelling or recrossing. Every method takes PBEsol's prefactors, which treat the adatom alone, on a held slab, as a quantum harmonic oscillator. The prefactors haven't been checked against measurements, and an error of 0.1 eV in a barrier changes a rate 49-fold at 25 °C and 5.6-fold at 400 °C.", "hopping, in the easiest direction": {"prefactor": "1.9e12, 1.9e12, 1.9e12, 1.9e12 (from vibrations of 2.4, 2.4 and 4.8 THz at the site, and 3.0 and 4.8 THz across the saddle)", "note": "The barrier is under 3 kT from 25 °C in PBEsol, r²SCAN+rVV10 and RPBE. The motion is then no longer by separate hops, and the rate is only a scale.", "PBEsol": "1.8e11, 2.9e11, 5.0e11, 6.7e11", "r²SCAN+rVV10": "2.5e11, 3.8e11, 6.0e11, 7.7e11", "RPBE": "6.1e11, 7.7e11, 9.9e11, 1.1e12", "fastest_over_slowest": "3.3, 2.6, 2, 1.7"}}, "routes_in_PBEsol": {"barrier for hopping, in the easiest direction": "Routes of this height span the whole plane. On the corrected potential one of them has 2 moves, of 1.6 and 1.6 Å, and advances by (2.8, 0.0) Å."}, "sites_and_saddles_in_PBEsol": {"lowest site": {"place": "an fcc hollow (above no atom of the second layer)", "nearest_neighbours_A": "3 Ag at 2.61", "height_over_the_clean_slab's_outermost_atom_A": 1.98, "most_displaced_atom_of_the_slab": "Ag, by 0.07 Å", "adatom's_Bader_charge_e": 0.18, "adatom's_Hirshfeld_moment_muB": 2.61, "cell's_moment_muB": 3.38, "change_in_the_work_function_eV": -0.39, "atoms_around_the_adatom_A": "Ru 0.00 0.00 0.00; Ag -1.42 -0.82 -2.02; Ag 0.00 1.65 -2.02; Ag 1.43 -0.82 -2.02; Ag -2.76 1.60 -1.93; Ag 0.00 -3.19 -1.93; Ag 2.77 1.60 -1.94"}, "saddle of the hop": {"energy_over_the_lowest_site_eV": 0.06, "place": "0.3 Å from a bridge", "nearest_neighbours_A": "2 Ag at 2.57, 1 Ag at 2.80", "height_over_the_clean_slab's_outermost_atom_A": 1.98, "most_displaced_atom_of_the_slab": "Ag, by 0.14 Å", "adatom's_Bader_charge_e": 0.18, "adatom's_Hirshfeld_moment_muB": 2.62, "cell's_moment_muB": 3.28, "change_in_the_work_function_eV": -0.38, "adatom's_rough_share_of_the_motion_along_the_path": 0.88, "atoms_around_the_adatom_A": "Ru 0.00 0.00 0.00; Ag 0.49 -1.41 -2.09; Ag -0.98 1.13 -2.09; Ag 1.80 1.04 -1.87; Ag -2.26 -1.31 -1.86; Ag 0.46 3.47 -1.96; Ag 3.24 -1.34 -1.96"}, "other site 1": {"energy_over_the_lowest_site_eV": 0.045, "place": "an hcp hollow (above an atom of the second layer)", "nearest_neighbours_A": "3 Ag at 2.61", "height_over_the_clean_slab's_outermost_atom_A": 2.0, "most_displaced_atom_of_the_slab": "Ag, by 0.06 Å", "adatom's_Bader_charge_e": 0.19, "adatom's_Hirshfeld_moment_muB": 2.64, "cell's_moment_muB": 3.35, "change_in_the_work_function_eV": -0.39, "atoms_around_the_adatom_A": "Ru 0.00 0.00 0.00; Ag -1.42 0.82 -2.04; Ag 0.00 -1.64 -2.04; Ag 1.42 0.82 -2.04; Ag 2.76 -1.60 -1.96; Ag 0.00 3.19 -1.96; Ag -2.76 -1.60 -1.96"}}, "clean_surface": {"work_function_eV": {"PBEsol": 4.84, "r²SCAN+rVV10": 4.78, "RPBE": 4.47}, "top_layer's_d_band_centre_from_the_Fermi_level_eV": {"PBEsol": {"Ag": -3.89}}, "largest_Hirshfeld_moment_of_an_atom_muB": {"PBEsol": 0.0, "r²SCAN+rVV10": 0.28, "RPBE": 0.0}}, "free_atom": {"moment_muB": {"PBEsol": 4.0, "r²SCAN+rVV10": 4.0, "RPBE": 4.0}}, "notes_on_the_results": {"doubts": ["The clean slab is magnetic in r²SCAN+rVV10 (up to 0.28 μB on an atom), but not in PBEsol and RPBE. That magnetism may be an error of the functional, which its values then carry."]}, "run_times": ["r²SCAN+rVV10 relaxation of a bulk metal in the DFT code (1 atoms): 10 s on 8 vCPUs (AMD EPYC).", "r²SCAN+rVV10 relaxation of a clean slab (64 atoms): 1,528 s on 16 vCPUs (AMD EPYC).", "PBEsol relaxation of a bulk metal in the DFT code (1 atoms): 7 s on 8 vCPUs (AMD EPYC).", "PBEsol relaxation of a clean slab, 2 runs (64 atoms): 36 to 201 s each on 16 vCPUs (AMD EPYC).", "search for sites and paths on the learned potential PET-MAD-S v1.6.0 (65 atoms): 599 s on 8 vCPUs (AMD EPYC).", "PBEsol single points that steer the search in the DFT code, 4 runs (65 atoms): 43 to 186 s each on 16 vCPUs (AMD EPYC, Intel Xeon).", "search for sites and paths on the learned potential PET-MAD-S v1.6.0, corrected to the DFT points so far, 3 runs (65 atoms): 118 to 526 s each on 8 vCPUs (AMD EPYC).", "PBEsol points that settle a minimum, and its search for lower states, in the DFT code, 2 runs (65 atoms): 249 to 325 s each on 16 vCPUs (AMD EPYC).", "PBEsol points that settle a saddle, and its search for lower states, in the DFT code (65 atoms): 380 s on 16 vCPUs (AMD EPYC).", "PBEsol single point of a clean slab, with the search for lower states, in the DFT code (64 atoms): 176 s on 16 vCPUs (AMD EPYC).", "PBEsol states of a free atom in the DFT code (1 atoms): 14 s on 8 vCPUs (AMD EPYC).", "PBEsol single points for the adatom's vibrations in the DFT code, 2 runs (65 atoms): 331 to 422 s each on 16 vCPUs (AMD EPYC, Intel Xeon).", "r²SCAN+rVV10 single point of a clean slab, with the search for lower states, in the DFT code (64 atoms): 510 s on 16 vCPUs (AMD EPYC).", "r²SCAN+rVV10 states of a free atom in the DFT code (1 atoms): 60 s on 8 vCPUs (AMD EPYC).", "r²SCAN+rVV10 points that settle a minimum, and its search for lower states, in the DFT code, 2 runs (65 atoms): 1,280 to 3,186 s each on 16 vCPUs (Intel Xeon).", "r²SCAN+rVV10 points that settle a saddle, and its search for lower states, in the DFT code (65 atoms): 3,474 s on 16 vCPUs (Intel Xeon).", "RPBE relaxation of a bulk metal in the DFT code (1 atoms): 8 s on 8 vCPUs (AMD EPYC).", "RPBE relaxation of a clean slab, 2 runs (64 atoms): 39 to 215 s each on 16 vCPUs (AMD EPYC).", "RPBE single point of a clean slab, with the search for lower states, in the DFT code (64 atoms): 204 s on 16 vCPUs (AMD EPYC).", "RPBE states of a free atom in the DFT code (1 atoms): 16 s on 8 vCPUs (AMD EPYC).", "RPBE points that settle a minimum, and its search for lower states, in the DFT code, 2 runs (65 atoms): 473 to 477 s each on 16 vCPUs (AMD EPYC).", "RPBE points that settle a saddle, and its search for lower states, in the DFT code (65 atoms): 773 s on 16 vCPUs (Intel Xeon)."]}